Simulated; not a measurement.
{"formula": "K3Ag3MgBr8", "space_group": "R-3m", "property": "band gap", "method": {"name": "HSE06, without phonons or spin–orbit coupling, but for the values that name the coupling", "program": "dft", "known_error": "In our tests on 80 compounds of Cu or Ag, HSE06 missed the measured gap by 0.35 eV on average, and was usually too narrow."}, "notes": ["Coordinates of k are in the reciprocal axes of the conventional cell."], "structure": {"cell": {"a": 8.343, "c": 22.155}, "sites": [["K", "9d", 0.5, 0, 0.5], ["Ag", "9e", 0.5, 0, 0], ["Mg", "3a", 0, 0, 0], ["Br", "6c", 0, 0, 0.2628], ["Br", "18h", 0.1566, 0.8434, 0.0679]], "relaxed_in": "r²SCAN+rVV10", "starting_structure": "a calculated one from the Alexandria database"}, "values": {"band_gap_eV": 3.86, "gap_type": "indirect", "valence_top_at": "zone-boundary point k = (0, 0, 1.5)", "conduction_bottom_at": "Γ", "least_direct_gap_eV": 3.97, "least_direct_gap_at": "Γ", "band_gap_with_spin_orbit_eV": 3.79}, "ground_state": {"method": "r²SCAN+rVV10", "program": "dft", "energy_above_hull_meV_per_atom": 44, "band_gap_eV": 3.03, "magnetic_order": "none"}, "notes_on_the_results": {"notes": ["The gap with spin–orbit coupling is HSE06's, less the 0.07 eV that the coupling takes from the gap in r²SCAN on this structure.", "The remaining notes are on the crystal's structure and ground state.", "The crystal's relaxation began in space group C2/m with 15 atoms in the primitive cell, and ended within 0.03 Å of the higher symmetry of space group R-3m."]}, "run_times": {"this_property": ["HSE06 single point with band energies (15 atoms, 16 k-points, bands at 3 k-points): 25 s on 16 vCPUs (Intel Xeon).", "r²SCAN single point (15 atoms, 3×3×3 k-mesh): 13 s on 4 vCPUs (Intel Xeon).", "r²SCAN single point (15 atoms, 100 k-points): 19 s on 16 vCPUs (Intel Xeon).", "r²SCAN single point with band energies (15 atoms, 3×3×3 k-mesh, bands at 73 k-points): 29 s on 16 vCPUs (Intel Xeon).", "r²SCAN single point with band energies (15 atoms, 3×3×3 k-mesh, bands at 21 k-points): 29 s on 4 vCPUs (Intel Xeon).", "r²SCAN+SOC single point with band energies (15 atoms, 3×3×3 k-mesh, with a search for the band edges over many further k-points): 32 s on 16 vCPUs (Intel Xeon).", "Together these used 31 vCPU-minutes.", "Of these, the runs added for a study of the band edges with spin–orbit coupling (methods run: r²SCAN, r²SCAN+SOC) used 24 vCPU-minutes.", "A calculation may also rest on runs that weren't added for it."]}}